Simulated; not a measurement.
{"material": "amorphous Hf₀.₅Zr₀.₅O₁.₄₅N₀.₃₆ on Si", "family": "amorphous insulators on silicon, germanium and other cubic channels", "design": {"channel": "Si", "host": "Zr", "guest": "Hf", "share": 0.5, "nitrogen": 0.2}, "what": "one periodic stack of amorphous Hf₀.₅Zr₀.₅O₁.₄₅N₀.₃₆ and Si(001), with two interfaces", "formula": "Hf20Zr20N18O69Si88", "method": "A stack is periodic, with two abrupt interfaces on Si(001), and has no native oxide, interlayer, hydrogen or fixed charge. The insulator has just enough extra anions to take the electrons of the faces' cut bonds. The insulator was melted and quenched between the faces by the learned potential PET-MAD, with every mass set to 25 u, under restraints that keep the channel whole, its back bonds free of anions, the anions apart and the film unpolarised. Then r²SCAN relaxed it for up to about eight steps at one k-point, with the channel's inner planes held, and lined up the two sides by the potentials at their atoms. The insulator's edges are medians over 6 cells of the glass alone, which PET-MAD quenched and r²SCAN relaxed. They are from PBE0 with 1/ε∞ of exact exchange, in one snapshot of PET-MAD's zero-point and 300 K vibrations. The channel's edges are HSE06's at r²SCAN's lattice, with the valence edge raised as spin–orbit coupling raises r²SCAN's. The code is our DFT code, but for the channel's lattice and spin–orbit shift and the glass's ε∞, which are VASP's.", "check_against_measurements": {"summary": "This method failed its check, against internal photoemission from one group on 12 channels and photoemission from seven groups on silicon. Between channels, a change in the insulator's conduction edge over the channel's valence edge was 0.68 eV off (root mean square), where 0.5 was allowed and predicting no change gives 0.70. A change of insulator was 0.69 eV off for electrons, against 0.64, and 0.87 for holes, against 0.92. Without silica, both were about twice as far off as predicting no change. Against internal photoemission, the conduction edges of insulators other than silica lay 0.5 eV too low on silicon, on average, and 0.5 eV too high on germanium. Barriers for holes were 0.7 eV too high on average, and Al₂O₃'s and HfO₂'s on silicon 0.9 to 2.3 eV too high. Nine of the alloy channels weren't compared, SiGe among them. The channel's gap, which the barrier for electrons subtracts, is unchecked, as are the density, the permittivity and the bonds.", "properties": {}}, "caveats": ["The potential feels no long-range field, and it sets where the ions near the interface end up, and so the interface's dipole. Melting eight pairs again in r²SCAN moved their mean barriers by up to 0.7 eV, and the standard errors leave that out.", "A stack has a gap if r²SCAN gives it over 0.3 eV at its one k-point. The others are averaged in, and the mean is unsound if they are the majority.", "By our own rule, a cell is partly crystallised if its cations' strongest Bragg peak is over half a perfect crystal's. Glassy ones have 0.15 to 0.4 of it, and some lie between.", "The hybrid's gaps of these glasses can miss those of real films by about 2 eV either way. Silica's is 9.9 eV against a measured 8.9 (Afanas'ev and Stesmans, 2000)."], "against_photoemission": "This very pair wasn't compared. In the check's Al₂Hf₂O₇ on Si, the insulator's conduction edge over the channel's valence edge is 0.76 eV below one group's measured value, and the barrier for holes is 1.77 eV above one group's measured value. In the check's HfO₂ on Si, the insulator's conduction edge over the channel's valence edge is 0.65 eV below the median of 3 series of measurements (whose values span 0.1 eV), and the barrier for holes is 1.12 eV above the median of 6 series of measurements (whose values span 0.6 eV). In the check's Hf₀.₇Si₀.₃O₂ on Si, the insulator's conduction edge over the channel's valence edge is 0.37 eV below the median of 2 series of measurements (whose values span 0.5 eV), and the barrier for holes is 1.20 eV above the median of 2 series of measurements (whose values span 0.6 eV). In the check's Hf₀.₉Si₀.₁O₂ on Si, the insulator's conduction edge over the channel's valence edge is 0.25 eV below one group's measured value, and the barrier for holes is 0.63 eV above one group's measured value. In the check's ZrO₂ on Si, the insulator's conduction edge over the channel's valence edge is 0.57 eV below the median of 3 series of measurements (whose values span 1.0 eV), and the barrier for holes is 0.30 eV above the median of 3 series of measurements (whose values span 0.6 eV). Nitrogen moves the valence edge, and this design may miss by another amount.", "this_stack": {"electron_barrier_ev": 0.179, "hole_barrier_ev": 3.015, "r2scan_gap_at_one_k_point_ev": 0.728}, "mean_of_all_stacks": {"electron_barrier_ev": 1.124, "hole_barrier_ev": 2.072, "percent_with_a_gap": 80.0}, "partly_crystallised": false, "strongest_bragg_peak_of_the_cations": 0.267, "mean_atom_of_the_channel_faces": {"bonds_to_insulator_anions": 2.0, "bonds_to_insulator_cations": 0.0, "bonds_along_the_face": 0.0, "share_with_under_four_bonds": 0.0}, "largest_force_left_ev_angstrom": 0.068, "quench_ps": 14.1, "structure_from_learned_potential": {"lattice_angstrom": [[10.88, 0.0, 0.0], [0.0, 10.88, 0.0], [0.0, 0.0, 30.922]], "sites_fractional": [["Si", 0.0296, 0.0334, 0.4375], ["Si", 0.236, 0.2388, 0.4403], ["Si", 0.986, 0.4878, 0.4393], ["Si", 0.2756, 0.7766, 0.4416], ["Si", 0.4794, 0.9833, 0.4347], ["Si", 0.7814, 0.2808, 0.4416], ["Si", 0.5264, 0.5208, 0.4503], ["Si", 0.7282, 0.7327, 0.438], ["Si", 0.1277, 0.3793, 0.3963], ["Si", 0.3734, 0.1296, 0.3945], ["Si", 0.1288, 0.8774, 0.3971], ["Si", 0.3808, 0.623, 0.4014], ["Si", 0.6267, 0.3806, 0.4005], ["Si", 0.878, 0.1325, 0.3962], ["Si", 0.6213, 0.8715, 0.3934], ["Si", 0.874, 0.6263, 0.3957], ["Si", 0.0031, 0.2538, 0.3514], ["Si", 0.2502, 0.0015, 0.3513], ["Si", 0.0015, 0.7521, 0.3531], ["Si", 0.2548, 0.504, 0.3539], ["Si", 0.5042, 0.2549, 0.3536], ["Si", 0.7514, 0.0017, 0.353], ["Si", 0.4964, 0.7454, 0.3518], ["Si", 0.7488, 0.5001, 0.3525], ["Si", 0.125, 0.125, 0.3079], ["Si", 0.375, 0.375, 0.3079], ["Si", 0.125, 0.625, 0.3079], ["Si", 0.375, 0.875, 0.3079], ["Si", 0.625, 0.125, 0.3079], ["Si", 0.875, 0.375, 0.3079], ["Si", 0.625, 0.625, 0.3079], ["Si", 0.875, 0.875, 0.3079], ["Si", 0.0, 0.0, 0.2639], ["Si", 0.25, 0.25, 0.2639], ["Si", 0.0, 0.5, 0.2639], ["Si", 0.25, 0.75, 0.2639], ["Si", 0.5, 0.0, 0.2639], ["Si", 0.75, 0.25, 0.2639], ["Si", 0.5, 0.5, 0.2639], ["Si", 0.75, 0.75, 0.2639], ["Si", 0.125, 0.375, 0.2199], ["Si", 0.375, 0.125, 0.2199], ["Si", 0.125, 0.875, 0.2199], ["Si", 0.375, 0.625, 0.2199], ["Si", 0.625, 0.375, 0.2199], ["Si", 0.875, 0.125, 0.2199], ["Si", 0.625, 0.875, 0.2199], ["Si", 0.875, 0.625, 0.2199], ["Si", 0.0, 0.25, 0.1759], ["Si", 0.25, 0.0, 0.1759], ["Si", 0.0, 0.75, 0.1759], ["Si", 0.25, 0.5, 0.1759], ["Si", 0.5, 0.25, 0.1759], ["Si", 0.75, 0.0, 0.1759], ["Si", 0.5, 0.75, 0.1759], ["Si", 0.75, 0.5, 0.1759], ["Si", 0.125, 0.125, 0.1319], ["Si", 0.375, 0.375, 0.1319], ["Si", 0.125, 0.625, 0.1319], ["Si", 0.375, 0.875, 0.1319], ["Si", 0.625, 0.125, 0.1319], ["Si", 0.875, 0.375, 0.1319], ["Si", 0.625, 0.625, 0.1319], ["Si", 0.875, 0.875, 0.1319], ["Si", 0.9951, 0.0029, 0.0851], ["Si", 0.2489, 0.2478, 0.0871], ["Si", 0.0057, 0.4989, 0.0892], ["Si", 0.2449, 0.749, 0.0888], ["Si", 0.5003, 0.0005, 0.0882], ["Si", 0.7488, 0.2468, 0.0846], ["Si", 0.5072, 0.4962, 0.0877], ["Si", 0.7548, 0.7421, 0.0883], ["Si", 0.1227, 0.3755, 0.0437], ["Si", 0.3741, 0.122, 0.0429], ["Si", 0.1211, 0.8712, 0.043], ["Si", 0.3691, 0.6163, 0.0489], ["Si", 0.6301, 0.3769, 0.0387], ["Si", 0.8633, 0.1174, 0.0363], ["Si", 0.6194, 0.8623, 0.0478], ["Si", 0.8858, 0.6178, 0.0439], ["Si", 0.9752, 0.2781, 0.9997], ["Si", 0.2677, 0.9722, 0.0008], ["Si", 0.9852, 0.7605, 0.9971], ["Si", 0.2785, 0.4732, 0.0011], ["Si", 0.4837, 0.2603, 0.9982], ["Si", 0.7495, 0.9469, 0.9962], ["Si", 0.4678, 0.7598, 0.0057], ["Si", 0.7856, 0.484, 0.9962], ["O", 0.228, 0.7357, 0.4912], ["O", 0.4921, 0.9875, 0.5534], ["N", 0.98, 0.6086, 0.7552], ["O", 0.7317, 0.7424, 0.5606], ["O", 0.9792, 0.3586, 0.6484], ["O", 0.8851, 0.8515, 0.719], ["Zr", 0.4973, 0.5482, 0.7565], ["Hf", 0.2412, 0.9985, 0.7504], ["O", 0.2758, 0.2747, 0.5985], ["O", 0.6768, 0.4939, 0.5846], ["O", 0.5371, 0.1883, 0.9559], ["O", 0.3761, 0.987, 0.7104], ["Hf", 0.2776, 0.3354, 0.764], ["Zr", 0.3581, 0.0822, 0.8444], ["N", 0.6181, 0.6262, 0.7124], ["O", 0.8858, 0.3838, 0.4551], ["O", 0.2588, 0.0063, 0.5593], ["Hf", 0.0174, 0.2305, 0.6955], ["N", 0.3865, 0.7161, 0.7425], ["O", 0.2622, 0.528, 0.5632], ["N", 0.4842, 0.4759, 0.5029], ["O", 0.0401, 0.7268, 0.8358], ["O", 0.1251, 0.3804, 0.7923], ["O", 0.373, 0.8699, 0.9904], ["O", 0.257, 0.5491, 0.9564], ["O", 0.222, 0.6161, 0.7891], ["O", 0.1942, 0.2886, 0.7015], ["O", 0.7777, 0.7532, 0.7902], ["O", 0.2078, 0.0104, 0.9545], ["O", 0.8195, 0.2103, 0.7995], ["Zr", 0.3562, 0.8611, 0.5275], ["Zr", 0.603, 0.8732, 0.5941], ["Zr", 0.7364, 0.3118, 0.7588], ["Hf", 0.5408, 0.3677, 0.8499], ["N", 0.6318, 0.0956, 0.6322], ["Hf", 0.8743, 0.8995, 0.5224], ["O", 0.0831, 0.0823, 0.7297], ["O", 0.8633, 0.8472, 0.9863], ["Hf", 0.0272, 0.9365, 0.686], ["O", 0.4463, 0.9397, 0.6338], ["O", 0.603, 0.6251, 0.8836], ["Zr", 0.3605, 0.3707, 0.5373], ["O", 0.4149, 0.4062, 0.7992], ["Hf", 0.3964, 0.594, 0.9177], ["O", 0.5025, 0.1922, 0.8522], ["O", 0.2152, 0.1523, 0.8719], ["Zr", 0.114, 0.9155, 0.5899], ["O", 0.4337, 0.2176, 0.6576], ["Hf", 0.6749, 0.7261, 0.9333], ["O", 0.2338, 0.7659, 0.574], ["N", 0.8332, 0.5819, 0.6495], ["Zr", 0.3528, 0.7406, 0.8124], ["Hf", 0.211, 0.6685, 0.7221], ["O", 0.6668, 0.3797, 0.6667], ["Zr", 0.6199, 0.1324, 0.5236], ["N", 0.8784, 0.3754, 0.9713], ["Zr", 0.7106, 0.6199, 0.8323], ["O", 0.5493, 0.0637, 0.4718], ["O", 0.729, 0.9969, 0.5513], ["Zr", 0.8171, 0.0778, 0.6108], ["O", 0.1349, 0.133, 0.4515], ["N", 0.3808, 0.8845, 0.461], ["O", 0.3071, 0.9243, 0.807], ["O", 0.0505, 0.5479, 0.482], ["Hf", 0.6113, 0.2778, 0.6152], ["O", 0.3653, 0.4504, 0.7179], ["O", 0.2832, 0.2933, 0.4872], ["Zr", 0.6075, 0.608, 0.5324], ["Hf", 0.4527, 0.8082, 0.6885], ["O", 0.4437, 0.9724, 0.8852], ["Hf", 0.6377, 0.5543, 0.6515], ["O", 0.7195, 0.0561, 0.869], ["O", 0.733, 0.2302, 0.4879], ["O", 0.3209, 0.6947, 0.8724], ["O", 0.1571, 0.0037, 0.645], ["O", 0.7747, 0.876, 0.6258], ["Hf", 0.8635, 0.3829, 0.9023], ["N", 0.6591, 0.4567, 0.795], ["O", 0.7962, 0.8146, 0.4745], ["Zr", 0.8802, 0.7242, 0.6038], ["O", 0.3786, 0.3652, 0.9871], ["Hf", 0.9713, 0.8051, 0.7773], ["O", 0.0189, 0.8066, 0.639], ["O", 0.9195, 0.093, 0.6676], ["N", 0.6059, 0.9076, 0.712], ["O", 0.0271, 0.7302, 0.9466], ["O", 0.9491, 0.957, 0.8105], ["Zr", 0.3148, 0.3588, 0.6549], ["Hf", 0.5448, 0.077, 0.692], ["Zr", 0.3854, 0.0993, 0.5976], ["O", 0.9496, 0.2279, 0.8845], ["O", 0.9654, 0.5445, 0.5717], ["N", 0.6375, 0.6295, 0.4658], ["O", 0.4405, 0.4842, 0.6277], ["Hf", 0.3626, 0.6507, 0.6029], ["O", 0.4325, 0.4348, 0.8923], ["Hf", 0.7189, 0.7787, 0.7289], ["O", 0.9769, 0.9918, 0.4839], ["Zr", 0.1099, 0.6328, 0.5345], ["O", 0.9814, 0.9825, 0.8961], ["N", 0.5105, 0.6857, 0.9601], ["Zr", 0.0505, 0.5407, 0.8099], ["Zr", 0.5852, 0.0561, 0.9126], ["O", 0.1307, 0.5403, 0.6826], ["O", 0.0709, 0.2281, 0.9635], ["N", 0.6685, 0.9244, 0.9491], ["Zr", 0.8609, 0.4232, 0.602], ["O", 0.761, 0.5744, 0.9541], ["N", 0.4773, 0.7334, 0.5547], ["Zr", 0.9576, 0.5157, 0.6961], ["O", 0.3041, 0.1577, 0.7805], ["O", 0.8055, 0.7472, 0.8815], ["Hf", 0.9736, 0.7997, 0.8907], ["O", 0.9632, 0.0142, 0.5745], ["O", 0.6987, 0.3566, 0.8852], ["Hf", 0.874, 0.0932, 0.8449], ["O", 0.9043, 0.347, 0.7273], ["N", 0.7804, 0.2525, 0.5873], ["O", 0.9047, 0.5086, 0.8544], ["N", 0.9958, 0.7799, 0.5512], ["N", 0.1297, 0.8396, 0.7358], ["O", 0.3011, 0.7124, 0.6613], ["N", 0.493, 0.2371, 0.5615], ["Hf", 0.1009, 0.1115, 0.9181], ["O", 0.5291, 0.6705, 0.8077], ["O", 0.6156, 0.1969, 0.7333], ["O", 0.5406, 0.7187, 0.6348]]}, "structure_after_r2scan": {"lattice_angstrom": [[10.88, 0.0, 0.0], [0.0, 10.88, 0.0], [0.0, 0.0, 30.922]], "sites_fractional": [["Si", 0.031, 0.0345, 0.4368], ["Si", 0.2357, 0.2393, 0.4393], ["Si", 0.9855, 0.4882, 0.4382], ["Si", 0.2749, 0.7795, 0.4404], ["Si", 0.4791, 0.9844, 0.4339], ["Si", 0.7824, 0.282, 0.4411], ["Si", 0.5253, 0.5221, 0.4493], ["Si", 0.7281, 0.7338, 0.4382], ["Si", 0.1276, 0.3799, 0.3959], ["Si", 0.3737, 0.1308, 0.3942], ["Si", 0.1278, 0.8785, 0.3965], ["Si", 0.3792, 0.6241, 0.4015], ["Si", 0.6264, 0.3806, 0.4006], ["Si", 0.8777, 0.1324, 0.3965], ["Si", 0.6217, 0.8722, 0.3938], ["Si", 0.8736, 0.6279, 0.396], ["Si", 0.0028, 0.2534, 0.3513], ["Si", 0.2505, 0.0021, 0.3509], ["Si", 0.0011, 0.752, 0.3526], ["Si", 0.2547, 0.5041, 0.3534], ["Si", 0.5046, 0.2551, 0.3531], ["Si", 0.7516, 0.0017, 0.3528], ["Si", 0.4969, 0.7461, 0.3517], ["Si", 0.7491, 0.5007, 0.3524], ["Si", 0.125, 0.125, 0.3079], ["Si", 0.375, 0.375, 0.3079], ["Si", 0.125, 0.625, 0.3079], ["Si", 0.375, 0.875, 0.3079], ["Si", 0.625, 0.125, 0.3079], ["Si", 0.875, 0.375, 0.3079], ["Si", 0.625, 0.625, 0.3079], ["Si", 0.875, 0.875, 0.3079], ["Si", 0.0, 0.0, 0.2639], ["Si", 0.25, 0.25, 0.2639], ["Si", 0.0, 0.5, 0.2639], ["Si", 0.25, 0.75, 0.2639], ["Si", 0.5, 0.0, 0.2639], ["Si", 0.75, 0.25, 0.2639], ["Si", 0.5, 0.5, 0.2639], ["Si", 0.75, 0.75, 0.2639], ["Si", 0.125, 0.375, 0.2199], ["Si", 0.375, 0.125, 0.2199], ["Si", 0.125, 0.875, 0.2199], ["Si", 0.375, 0.625, 0.2199], ["Si", 0.625, 0.375, 0.2199], ["Si", 0.875, 0.125, 0.2199], ["Si", 0.625, 0.875, 0.2199], ["Si", 0.875, 0.625, 0.2199], ["Si", 0.0, 0.25, 0.1759], ["Si", 0.25, 0.0, 0.1759], ["Si", 0.0, 0.75, 0.1759], ["Si", 0.25, 0.5, 0.1759], ["Si", 0.5, 0.25, 0.1759], ["Si", 0.75, 0.0, 0.1759], ["Si", 0.5, 0.75, 0.1759], ["Si", 0.75, 0.5, 0.1759], ["Si", 0.125, 0.125, 0.1319], ["Si", 0.375, 0.375, 0.1319], ["Si", 0.125, 0.625, 0.1319], ["Si", 0.375, 0.875, 0.1319], ["Si", 0.625, 0.125, 0.1319], ["Si", 0.875, 0.375, 0.1319], ["Si", 0.625, 0.625, 0.1319], ["Si", 0.875, 0.875, 0.1319], ["Si", 0.9948, 0.0033, 0.0854], ["Si", 0.2485, 0.2492, 0.0867], ["Si", 0.0066, 0.4984, 0.0892], ["Si", 0.2445, 0.7487, 0.0889], ["Si", 0.4992, 0.0015, 0.0881], ["Si", 0.7492, 0.2474, 0.0844], ["Si", 0.5062, 0.4968, 0.0877], ["Si", 0.7538, 0.7434, 0.0885], ["Si", 0.1244, 0.378, 0.0423], ["Si", 0.3734, 0.1236, 0.0424], ["Si", 0.1189, 0.8713, 0.0435], ["Si", 0.3694, 0.6179, 0.0485], ["Si", 0.6294, 0.3776, 0.0387], ["Si", 0.8669, 0.1198, 0.0356], ["Si", 0.6198, 0.8641, 0.0476], ["Si", 0.8841, 0.6175, 0.0447], ["Si", 0.9773, 0.2805, 0.9983], ["Si", 0.2645, 0.9736, 0.0018], ["Si", 0.9816, 0.7598, 0.9983], ["Si", 0.2806, 0.4764, 0.9998], ["Si", 0.4837, 0.2621, 0.998], ["Si", 0.7509, 0.9506, 0.9968], ["Si", 0.4663, 0.7636, 0.0061], ["Si", 0.7835, 0.4856, 0.9968], ["O", 0.2258, 0.7401, 0.4902], ["O", 0.491, 0.9884, 0.5528], ["N", 0.9918, 0.6088, 0.7533], ["O", 0.729, 0.7392, 0.5611], ["O", 0.9818, 0.3582, 0.647], ["O", 0.8814, 0.8461, 0.718], ["Zr", 0.4998, 0.5502, 0.7543], ["Hf", 0.2381, 0.0017, 0.7497], ["O", 0.2723, 0.2764, 0.5975], ["O", 0.676, 0.4905, 0.585], ["O", 0.5368, 0.194, 0.9545], ["O", 0.3712, 0.991, 0.7089], ["Hf", 0.2841, 0.3349, 0.7622], ["Zr", 0.3593, 0.0822, 0.8438], ["N", 0.6298, 0.6226, 0.7129], ["O", 0.8856, 0.3854, 0.4554], ["O", 0.2563, 0.0086, 0.559], ["Hf", 0.0169, 0.229, 0.6942], ["N", 0.3864, 0.7141, 0.7402], ["O", 0.2595, 0.531, 0.5621], ["N", 0.4839, 0.4769, 0.5025], ["O", 0.0408, 0.73, 0.8349], ["O", 0.1339, 0.3819, 0.7907], ["O", 0.3717, 0.8734, 0.9908], ["O", 0.2617, 0.5506, 0.9543], ["O", 0.2264, 0.6195, 0.7885], ["O", 0.1944, 0.2871, 0.7008], ["O", 0.7811, 0.7546, 0.791], ["O", 0.2014, 0.0102, 0.9555], ["O", 0.8132, 0.2124, 0.7999], ["Zr", 0.355, 0.8644, 0.5265], ["Zr", 0.5995, 0.8718, 0.5928], ["Zr", 0.7357, 0.3154, 0.7586], ["Hf", 0.5448, 0.368, 0.8493], ["N", 0.6325, 0.1024, 0.6338], ["Hf", 0.8744, 0.9036, 0.5218], ["O", 0.0811, 0.0833, 0.7289], ["O", 0.859, 0.8445, 0.9844], ["Hf", 0.0229, 0.9352, 0.6857], ["O", 0.446, 0.9425, 0.6323], ["O", 0.5924, 0.6455, 0.8838], ["Zr", 0.359, 0.3732, 0.5364], ["O", 0.42, 0.4081, 0.7975], ["Hf", 0.4009, 0.6006, 0.9161], ["O", 0.5037, 0.1934, 0.8524], ["O", 0.2155, 0.1459, 0.8723], ["Zr", 0.1121, 0.9176, 0.5896], ["O", 0.4271, 0.2151, 0.6571], ["Hf", 0.6747, 0.7339, 0.9354], ["O", 0.2341, 0.7696, 0.5731], ["N", 0.8342, 0.5759, 0.6476], ["Zr", 0.3546, 0.7448, 0.811], ["Hf", 0.208, 0.668, 0.7209], ["O", 0.651, 0.3825, 0.6681], ["Zr", 0.6184, 0.1341, 0.5225], ["N", 0.8773, 0.3789, 0.9711], ["Zr", 0.7007, 0.6291, 0.8332], ["O", 0.5486, 0.0648, 0.4712], ["O", 0.7274, 0.9993, 0.5511], ["Zr", 0.8139, 0.0786, 0.6107], ["O", 0.1355, 0.1338, 0.4517], ["N", 0.3803, 0.8858, 0.4603], ["O", 0.305, 0.9262, 0.8057], ["O", 0.0504, 0.5501, 0.4809], ["Hf", 0.6105, 0.2826, 0.6146], ["O", 0.3704, 0.4487, 0.7161], ["O", 0.2842, 0.2948, 0.4862], ["Zr", 0.6073, 0.6073, 0.5315], ["Hf", 0.4458, 0.8168, 0.6872], ["O", 0.4454, 0.9719, 0.8839], ["Hf", 0.638, 0.5559, 0.6512], ["O", 0.7182, 0.0499, 0.8677], ["O", 0.733, 0.2319, 0.4877], ["O", 0.3205, 0.6969, 0.8701], ["O", 0.1517, 0.0056, 0.6449], ["O", 0.7718, 0.8757, 0.6249], ["Hf", 0.8724, 0.3778, 0.9021], ["N", 0.6619, 0.4617, 0.7961], ["O", 0.7938, 0.8156, 0.4756], ["Zr", 0.8798, 0.7244, 0.603], ["O", 0.3794, 0.3672, 0.9863], ["Hf", 0.9716, 0.8046, 0.7771], ["O", 0.0174, 0.8059, 0.6389], ["O", 0.9159, 0.0925, 0.6676], ["N", 0.5998, 0.9095, 0.7118], ["O", 0.029, 0.7262, 0.9485], ["O", 0.9496, 0.9639, 0.8048], ["Zr", 0.3113, 0.3604, 0.6538], ["Hf", 0.5431, 0.0822, 0.6923], ["Zr", 0.3817, 0.1034, 0.5967], ["O", 0.9463, 0.2177, 0.8834], ["O", 0.9679, 0.5468, 0.5702], ["N", 0.6359, 0.6305, 0.4656], ["O", 0.4362, 0.486, 0.6255], ["Hf", 0.3599, 0.653, 0.6023], ["O", 0.4392, 0.4407, 0.8907], ["Hf", 0.7145, 0.7824, 0.7306], ["O", 0.98, 0.9905, 0.4834], ["Zr", 0.1104, 0.6358, 0.5326], ["O", 0.9834, 0.9726, 0.893], ["N", 0.5088, 0.691, 0.9602], ["Zr", 0.0602, 0.5405, 0.8099], ["Zr", 0.584, 0.059, 0.9123], ["O", 0.1347, 0.5359, 0.6806], ["O", 0.0677, 0.2332, 0.9594], ["N", 0.6681, 0.9318, 0.9497], ["Zr", 0.8659, 0.4239, 0.6], ["O", 0.7527, 0.5809, 0.9569], ["N", 0.4764, 0.7347, 0.5544], ["Zr", 0.9607, 0.5137, 0.6953], ["O", 0.3072, 0.1586, 0.7795], ["O", 0.807, 0.7409, 0.8825], ["Hf", 0.9757, 0.7902, 0.8921], ["O", 0.9617, 0.0168, 0.5746], ["O", 0.706, 0.3715, 0.8828], ["Hf", 0.8714, 0.0892, 0.8431], ["O", 0.9053, 0.3461, 0.7265], ["N", 0.7796, 0.2541, 0.5876], ["O", 0.9355, 0.5007, 0.8587], ["N", 0.9945, 0.7828, 0.551], ["N", 0.129, 0.841, 0.7344], ["O", 0.2953, 0.717, 0.6603], ["N", 0.4916, 0.2385, 0.5615], ["Hf", 0.0969, 0.1067, 0.9172], ["O", 0.5339, 0.6796, 0.8046], ["O", 0.612, 0.2001, 0.7347], ["O", 0.5362, 0.7195, 0.6357]]}, "definitions": "The barrier for holes is the channel's valence edge less the insulator's, and that for electrons is the insulator's conduction edge less the channel's. By our own rule, the glass's valence edge passes over one filled level for every 20 anions, which in oxides usually puts it 0.2 to 0.7 eV under the highest, and with nitrogen can put it further. Its conduction edge passes over up to as many empty levels that are spread over fewer than ten atoms.", "run_times": ["r²SCAN and HSE06 on the channel's crystal in our DFT code (8 atoms): 26 s on 16 vCPUs (Intel Xeon).", "melt, quench and vibrations of the glass with PET-MAD, 6 runs (101 atoms): 2,020 to 2,096 s each on 4 vCPUs (AMD EPYC).", "r²SCAN relaxation of the glass in our DFT code, 6 runs (101 atoms): 279 to 682 s each on 16 vCPUs (AMD EPYC, Intel Xeon).", "levels of the glass in our DFT code, once with HSE06 and twice with dielectric-dependent PBE0, 6 runs (101 atoms): 320 to 596 s each on 16 vCPUs (AMD EPYC, Intel Xeon).", "melt and quench of the insulator on the channel with PET-MAD, 10 runs (215 atoms): 489 to 1,120 s each on 16 vCPUs (AMD EPYC, Intel Xeon).", "r²SCAN relaxation of the stack in our DFT code, 10 runs (215 atoms): 120 to 419 s each on 16 vCPUs (AMD EPYC)."]}